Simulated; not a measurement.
{"formula": "MoRh2Cu", "space_group": "Pmmn", "property": "optical response and colour of a metal", "method": {"name": "r²SCAN", "program": "dft", "known_error": "In our tests on 21 metals, its reflectance near 633 nm missed the measured one by 4 percentage points in the median, but by 19 to 28 in copper, TiN and AuAl₂, and in an earlier test by 38 in VN."}, "notes": ["The spectrum is that of independent particles, without local fields or spin–orbit coupling. The free electrons' damping isn't calculated, but taken as 0.1 eV. The transitions between bands are smeared by 0.1 eV, and their lifetimes, which would smooth peaks and dips, are left out.", "A reflectance is a flat surface's at normal incidence, and the colour is that of its mirror reflection in daylight. They and ε are means over polarisations. The film is free-standing and has that mean ε, and the sunlight is AM1.5G. The sphere is far smaller than the wavelength, and a value for a range is a mean over photon energy.", "r²SCAN puts the filled d bands of Cu too high, so any transitions from them begin too low, in a true metal by some tenths of an eV.", "The lowest plasmon is taken as the first energy at which ε₁ rises through zero with an ε₂ under 2, or under 5 if that zero is sharp. The strongest peak of energy loss can lie far higher. Over 8 eV ε₁ often grazes zero, so the plasmon can be many eV wide, and another zero could have counted. Its energy hasn't been tested against measurement."], "values": {"unscreened_plasma_energy_of_free_electrons_eV": 4.31, "least_unscreened_plasma_energy_over_polarisations_eV": 3.23, "polarisation_of_plasmon_and_onset": "along a", "lowest_plasmon_eV": 9.51, "interband_onset_eV": null, "reflectance_percent": {"450 nm": 64, "550 nm": 63, "633 nm": 62, "650 nm": 62}, "permittivity_at_633_nm": {"ε1": 6.9, "ε2": 40}, "interband_ε2": {"0.5 eV": 86, "0.75 eV": 67, "1 eV": 49, "1.25 eV": 44, "1.5 eV": 37, "2 eV": 40, "3 eV": 33, "5 eV": 8.4}, "colour_CIELAB": {"L*": 83, "a*": 1, "b*": -1, "C*": 1}, "sunlight_absorbed_by_an_opaque_piece_percent": 36, "daylight_through_a_10_nm_film_percent": 10, "width_of_hyperbolic_range_eV": 0.0, "absorption_of_a_small_sphere_in_water_um2_per_um3": {"400 to 700 nm": 7.0, "700 to 1350 nm": 3.0}, "mean_interband_ε2_from_800_to_2500_nm": 55}, "structure": {"origin_choice": 2, "cell": {"a": 4.324, "b": 5.44, "c": 4.616}, "sites": [["Mo", "2a", 0.25, 0.25, 0.1614], ["Rh", "4e", 0.25, 0.0022, 0.6819], ["Cu", "2b", 0.25, 0.75, 0.178]], "relaxed_in": "r²SCAN", "starting_structure": "a calculated one from the Alexandria database"}, "ground_state": {"method": "r²SCAN", "program": "dft", "energy_above_hull_meV_per_atom": 43, "magnetic_order": "none"}, "notes_on_the_results": {"notes": ["The free electrons' plasma energy is 4.31 eV (4.9 along a, 4.6 along b and 3.2 along c). The plasmon is given for light polarised along a, where the crystal conducts best. That polarisation's ε₁ first rises through zero at 1.48 eV, but with an ε₂ of 34 that is too damped to count as a plasmon. The lowest zero that is sharp, or has little loss, is the plasmon at 9.51 eV.", "Up to 8 eV, the mean ε₂ of the transitions between bands has a local peak of 88 at 0.6 eV. For light polarised along a, the ε₂ of the transitions between bands is already over 1 at 0.3 eV, the lowest energy that is looked at, so no onset is given. A clear window, in which it stays under 1 just above the plasmon, is looked for only where the plasmon lies under 5 eV.", "At 633 nm, by axis, ε is −0.61 + 36i along a, 11 + 43i along b and 11 + 41i along c.", "The absorption of a small sphere of it in water has no strong, clear peak between 0.5 and 5 eV, but rises to 52 μm² per μm³ by 5 eV. The sphere's plasmon needs ε₁ near −3.5 and a small ε₂.", "From 0.3 eV, the lowest energy that is looked at, to 1.47 eV, ε₁ is negative for one polarisation and positive for another, and that is the widest of several such stretches. But to count as hyperbolic it has to be larger in size than ε₂ in both, and no such range is 0.05 eV wide. Within that stretch it comes nearest at 0.40 eV, where ε is −15 + 126i along a, −53 + 69i along b and 46 + 93i along c."]}, "run_times": {"this_property": ["r²SCAN single point with independent-particle optics (8 atoms, 560 k-points, 280-point k-mesh for the optics, 133 bands, k·p interpolation between the k-points): 1.9 min on 4 vCPUs (AMD EPYC)."]}}